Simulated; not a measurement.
{"material": "AuCu₃ on Ga₂AsP(110)", "family": "metallic compounds on III–V and II–VI semiconductors", "design": {"semiconductor": "Ga2AsP", "face": "(110)", "contact": "AuCu3"}, "name": "AuCu₃ on Ga₂AsP(110)", "semiconductor": "Ga2AsP", "semiconductor_face": "(110)", "contact": "AuCu3", "contact_structure": "relaxed from COD 9013496", "contact_space_group": "Pm-3m", "spin": "none, so any magnetic order is left out", "terminating_element": null, "segregated_element": null, "method": "Periodic cells of alternating semiconductor and contact, each with two interfaces and its own orientation of the contact, which takes the strain. The learned potential PET-MAD chose each cell's endings and arrangement. Our DFT code then relaxed all but the semiconductor's middle in r²SCAN (PAW, 480 eV). A barrier joins r²SCAN's Fermi level to the bulk's HSE06 band edges through the electrostatic potential in that middle, with spin–orbit coupling in the valence edge. It and the interface energy are means of the cell's two interfaces. The interface energy is against the bulk semiconductor and the strained contact, whose strain energy is the learned potential's, at the chemical potentials given, which are in the middle of any range that is left free, and against the pure element for any added atoms. That with no reservoir has each cell at the potentials that favour it least, of those that the two crystals allow with the difference between the two mixed elements held as given. A relaxation has settled once its forces are under 0.12 eV/Å and the next step promises under 0.03 eV, or once they are under 0.35 eV/Å and two steps have gained under 0.03 eV.", "check_against_measurements": {"summary": "This method failed its comparison with measurements on such contacts. Against 47 published barriers of cleanly laid contacts on III–V crystals, nearly all pure metals and two on an antimony-covered face, it was 0.30 eV off (root mean square), and 0.19 eV too low on average. The difference between two contacts on one crystal was 0.22 eV off, which is worse than the 0.17 eV of predicting none, though the difference between two semiconductors under one metal did beat that. These compounds, the ordered alloys and interface energies are unchecked. So these values are this method's, and aren't known to be a real contact's.", "properties": {}}, "notes": ["arsenic's chemical potential is against its layers as r²SCAN relaxed them, which lie much further apart than in grey arsenic", "every interface is clean and at 0 K; the search lets the outer 3 to 4 Å of each crystal mix, which for a reactive metal can take up most or all of the contact, as that may be only 11 Å thick", "the search is short and can miss the lowest arrangement, and the barriers have no image lowering or band bending", "the k-mesh is shifted to leave out the zone's centre, so states at a band's very edge aren't sampled; a negative barrier means that the Fermi level lies in the band, and its size is rough", "VASP supplied the band edges' small steps from the k-mesh to the true extrema, and the spin–orbit shift", "the two mixed elements' chemical potentials differ as the energies of formation of GaAs and GaP do, or as nearly as the contact allows", "Ga₂AsP is an ordered crystal, which stands for the alloy with equal parts"], "electron_barrier_eV": 1.16, "hole_barrier_eV": 0.65, "hse06_band_gap_eV": 1.81, "interface_energy_J_per_m2": 0.94, "interface_energy_with_no_reservoir_J_per_m2": 0.97, "values_are": "means over the cells", "cells_without_a_result": 0, "barrier_standard_error_eV": 0.08, "barrier_standard_error_is": "from the 0.14 eV by which such a contact's cells usually scatter", "chemical_potentials_against_the_elements_eV": {"Ga": -0.44, "As": -0.44, "P": -0.59, "Au": -0.08, "Cu": -0.03}, "cells": [{"contact_face": "(100)", "contact_strains_percent": [5.2, -0.7], "area_angstrom2": 87.4, "formula": "As28Au30Cu78Ga52P24", "electron_barrier_eV": 1.11, "hole_barrier_eV": 0.69, "interface_energy_J_per_m2": 0.96, "k_mesh": [4, 2, 1], "largest_force_eV_per_angstrom": 0.04, "relaxation_settled": true, "thickest_mixed_layer_angstrom": 0.0, "contact_atoms": 108, "contact_atoms_over_3.6_angstrom_from_the_semiconductors": 84, "structure_from_the_learned_potential": {"lattice_angstrom": [[7.861, 0.0, 0.0], [0.0, 11.122, 0.0], [-0.024, -1.899, 42.656]], "species": ["Cu", "Cu", "Cu", "Cu", "Cu", "Cu", "Cu", "Cu", "Cu", "Cu", "Cu", "Cu", "Cu", "Cu", "Cu", "Cu", "Au", "Au", "Cu", "Cu", "Au", "Au", "Au", "Au", "As", "As", "As", "As", "Ga", "Ga", "Ga", "Ga", "P", "P", "P", "P", "Ga", "Ga", "Ga", "Ga", "Ga", "Ga", "Ga", "Ga", "As", "As", "As", "As", "Ga", "P", "Ga", "P", "Ga", "P", "Ga", "P", "As", "Ga", "As", "Ga", "As", "Ga", "As", "Ga", "Ga", "P", "Ga", "P", "Ga", "P", "Ga", "P", "As", "Ga", "As", "Ga", "As", "Ga", "As", "Ga", "Ga", "P", "Ga", "P", "Ga", "P", "Ga", "P", "As", "Ga", "As", "Ga", "As", "Ga", "As", "Ga", "Ga", "P", "Ga", "P", "Ga", "P", "Ga", "P", "As", "As", "As", "As", "Ga", "Ga", "Ga", "Ga", "Ga", "Ga", "Ga", "Ga", "P", "P", "P", "P", "Ga", "Ga", "Ga", "Ga", "As", "As", "As", "As", "Au", "Au", "Au", "Au", "Cu", "Cu", "Au", "Au", "Cu", "Cu", "Cu", "Cu", "Cu", "Cu", "Cu", "Cu", "Cu", "Cu", "Cu", "Cu", "Cu", "Cu", "Cu", "Cu", "Cu", "Au", "Cu", "Au", "Cu", "Au", "Cu", "Au", "Cu", "Au", "Cu", "Au", "Cu", "Cu", "Cu", "Cu", "Cu", "Cu", "Cu", "Cu", "Cu", "Cu", "Cu", "Cu", "Cu", "Au", "Cu", "Au", "Cu", "Au", "Cu", "Au", "Cu", "Au", "Cu", "Au", "Cu", "Cu", "Cu", "Cu", "Cu", "Cu", "Cu", "Cu", "Cu", "Cu", "Cu", "Cu", "Cu", "Au", "Cu", "Au", "Cu", "Au", "Cu", "Au", "Cu", "Au", "Cu", "Au"], "cartesian_positions_angstrom": [[2.726, 1.421, -15.897], [6.657, 1.421, -15.897], [0.758, 3.352, -15.885], [4.689, 3.353, -15.885], [4.751, 10.686, -15.853], [0.821, 10.686, -15.853], [0.72, 6.994, -15.814], [4.65, 6.994, -15.814], [2.689, 5.171, -15.822], [6.62, 5.171, -15.821], [6.664, 8.864, -15.795], [2.733, 8.864, -15.795], [4.728, 1.455, -14.195], [0.798, 1.455, -14.194], [4.705, 8.855, -14.086], [0.774, 8.856, -14.085], [6.632, 3.213, -14.06], [2.702, 3.213, -14.06], [0.684, 5.181, -14.064], [4.615, 5.181, -14.063], [6.725, 10.825, -13.971], [2.795, 10.825, -13.971], [2.645, 6.995, -13.924], [6.575, 6.995, -13.924], [0.115, 4.305, -11.861], [4.045, 4.305, -11.861], [3.864, 9.741, -11.861], [7.795, 9.741, -11.86], [1.94, 8.24, -11.779], [5.87, 8.24, -11.779], [5.977, 2.863, -11.6], [2.046, 2.862, -11.6], [5.968, 1.368, -9.814], [2.037, 1.368, -9.814], [1.905, 6.954, -9.802], [5.835, 6.954, -9.802], [4.004, 11.159, -9.869], [0.074, 11.159, -9.869], [3.87, 5.64, -9.805], [7.8, 5.64, -9.805], [5.899, 8.305, -7.849], [1.968, 8.305, -7.849], [1.974, 2.728, -7.841], [5.904, 2.728, -7.842], [0.01, 9.738, -7.88], [3.941, 9.738, -7.88], [3.931, 4.16, -7.87], [7.862, 4.16, -7.87], [7.86, 0.04, -5.899], [5.902, 6.949, -5.896], [7.867, 5.604, -5.897], [5.894, 1.381, -5.89], [3.93, 0.04, -5.899], [1.972, 6.949, -5.896], [3.936, 5.604, -5.897], [1.963, 1.381, -5.89], [7.861, 9.732, -3.931], [5.896, 8.293, -3.931], [7.861, 4.171, -3.931], [5.896, 2.732, -3.931], [3.93, 9.732, -3.931], [1.965, 8.293, -3.931], [3.93, 4.171, -3.931], [1.965, 2.732, -3.931], [7.861, 0.049, -1.965], [5.896, 6.951, -1.965], [7.861, 5.61, -1.965], [5.896, 1.39, -1.965], [3.93, 0.049, -1.965], [1.965, 6.951, -1.965], [3.93, 5.61, -1.965], [1.965, 1.39, -1.965], [7.861, 9.732, 0.0], [5.896, 8.293, 0.0], [7.861, 4.171, 0.0], [5.896, 2.732, 0.0], [3.93, 9.732, 0.0], [1.965, 8.293, 0.0], [3.93, 4.171, 0.0], [1.965, 2.732, 0.0], [7.861, 0.049, 1.965], [5.896, 6.951, 1.965], [7.861, 5.61, 1.965], [5.896, 1.39, 1.965], [3.93, 0.049, 1.965], [1.965, 6.951, 1.965], [3.93, 5.61, 1.965], [1.965, 1.39, 1.965], [7.861, 9.732, 3.931], [5.896, 8.293, 3.931], [7.861, 4.171, 3.931], [5.896, 2.732, 3.931], [3.93, 9.732, 3.931], [1.965, 8.293, 3.931], [3.93, 4.171, 3.931], [1.965, 2.732, 3.931], [7.862, 0.04, 5.899], [5.89, 6.939, 5.886], [7.856, 5.599, 5.901], [5.898, 1.386, 5.894], [3.932, 0.04, 5.899], [1.959, 6.939, 5.886], [3.925, 5.599, 5.901], [1.967, 1.386, 5.894], [3.924, 9.717, 7.871], [7.855, 9.717, 7.871], [3.933, 4.173, 7.882], [0.003, 4.173, 7.882], [5.897, 8.285, 7.837], [1.967, 8.285, 7.837], [5.891, 2.74, 7.848], [1.961, 2.74, 7.848], [3.862, 11.2, 9.804], [7.793, 11.2, 9.804], [3.99, 5.592, 9.872], [0.059, 5.592, 9.872], [1.897, 1.39, 9.801], [5.828, 1.39, 9.801], [2.023, 6.923, 9.809], [5.953, 6.923, 9.809], [5.964, 8.429, 11.581], [2.033, 8.429, 11.582], [1.938, 2.666, 11.787], [5.869, 2.666, 11.787], [7.791, 4.171, 11.865], [4.027, 9.858, 11.857], [3.861, 4.171, 11.865], [0.096, 9.859, 11.858], [2.613, 1.39, 13.92], [6.543, 1.39, 13.92], [2.755, 5.219, 13.976], [6.685, 5.219, 13.976], [4.582, 10.696, 14.072], [0.652, 10.696, 14.073], [6.592, 8.725, 14.056], [2.661, 8.725, 14.056], [0.738, 3.245, 14.087], [4.669, 3.245, 14.088], [0.756, 6.971, 14.195], [4.686, 6.971, 14.196], [2.7, 3.255, 15.796], [6.631, 3.255, 15.796], [2.655, 10.685, 15.819], [6.586, 10.685, 15.819], [0.689, 1.387, 15.816], [4.62, 1.386, 15.816], [0.786, 5.079, 15.854], [4.716, 5.079, 15.854], [0.722, 8.868, 15.884], [4.653, 8.868, 15.884], [6.622, 6.94, 15.9], [2.69, 6.94, 15.9], [4.668, 6.959, 17.689], [2.726, 5.08, 17.682], [4.667, 3.235, 17.648], [2.684, 1.409, 17.658], [4.652, 10.693, 17.678], [2.701, 8.831, 17.687], [0.738, 6.959, 17.69], [6.657, 5.08, 17.682], [0.736, 3.235, 17.648], [6.614, 1.409, 17.657], [0.721, 10.693, 17.678], [6.632, 8.831, 17.687], [2.705, 6.957, 19.493], [4.679, 5.091, 19.496], [2.701, 3.237, 19.504], [4.662, 1.406, 19.504], [2.695, 10.688, 19.504], [4.671, 8.829, 19.501], [6.635, 6.957, 19.493], [0.749, 5.091, 19.496], [6.632, 3.237, 19.504], [0.732, 1.406, 19.504], [6.626, 10.688, 19.504], [0.741, 8.829, 19.501], [4.673, 6.959, 21.311], [2.707, 5.104, 21.32], [4.669, 3.254, 21.336], [2.704, 1.402, 21.344], [4.671, 10.67, 21.338], [2.71, 8.815, 21.322], [0.743, 6.959, 21.31], [6.638, 5.104, 21.32], [0.739, 3.254, 21.336], [6.634, 1.402, 21.344], [0.74, 10.67, 21.338], [6.64, 8.815, 21.322], [2.707, 6.95, 23.146], [4.668, 5.12, 23.155], [2.698, 3.273, 23.161], [4.672, 1.408, 23.161], [2.707, 10.658, 23.162], [4.684, 8.798, 23.151], [6.637, 6.95, 23.146], [0.737, 5.12, 23.155], [6.629, 3.273, 23.161], [0.742, 1.409, 23.161], [6.638, 10.658, 23.162], [0.754, 8.798, 23.151], [4.674, 6.946, 25.007], [2.691, 5.122, 24.999], [4.659, 3.28, 24.978], [2.708, 1.412, 24.971], [4.676, 10.663, 24.967], [2.735, 8.787, 24.972], [0.744, 6.946, 25.007], [6.621, 5.122, 24.999], [0.728, 3.28, 24.978], [6.639, 1.412, 24.972], [0.746, 10.663, 24.967], [6.665, 8.787, 24.972]]}, "structure_relaxed_in_r2scan": {"lattice_angstrom": [[7.861, 0.0, 0.0], [0.0, 11.122, 0.0], [-0.04, -1.884, 42.598]], "species": ["Cu", "Cu", "Cu", "Cu", "Cu", "Cu", "Cu", "Cu", "Cu", "Cu", "Cu", "Cu", "Cu", "Cu", "Cu", "Cu", "Au", "Au", "Cu", "Cu", "Au", "Au", "Au", "Au", "As", "As", "As", "As", "Ga", "Ga", "Ga", "Ga", "P", "P", "P", "P", "Ga", "Ga", "Ga", "Ga", "Ga", "Ga", "Ga", "Ga", "As", "As", "As", "As", "Ga", "P", "Ga", "P", "Ga", "P", "Ga", "P", "As", "Ga", "As", "Ga", "As", "Ga", "As", "Ga", "Ga", "P", "Ga", "P", "Ga", "P", "Ga", "P", "As", "Ga", "As", "Ga", "As", "Ga", "As", "Ga", "Ga", "P", "Ga", "P", "Ga", "P", "Ga", "P", "As", "Ga", "As", "Ga", "As", "Ga", "As", "Ga", "Ga", "P", "Ga", "P", "Ga", "P", "Ga", "P", "As", "As", "As", "As", "Ga", "Ga", "Ga", "Ga", "Ga", "Ga", "Ga", "Ga", "P", "P", "P", "P", "Ga", "Ga", "Ga", "Ga", "As", "As", "As", "As", "Au", "Au", "Au", "Au", "Cu", "Cu", "Au", "Au", "Cu", "Cu", "Cu", "Cu", "Cu", "Cu", "Cu", "Cu", "Cu", "Cu", "Cu", "Cu", "Cu", "Cu", "Cu", "Cu", "Cu", "Au", "Cu", "Au", "Cu", "Au", "Cu", "Au", "Cu", "Au", "Cu", "Au", "Cu", "Cu", "Cu", "Cu", "Cu", "Cu", "Cu", "Cu", "Cu", "Cu", "Cu", "Cu", "Cu", "Au", "Cu", "Au", "Cu", "Au", "Cu", "Au", "Cu", "Au", "Cu", "Au", "Cu", "Cu", "Cu", "Cu", "Cu", "Cu", "Cu", "Cu", "Cu", "Cu", "Cu", "Cu", "Cu", "Au", "Cu", "Au", "Cu", "Au", "Cu", "Au", "Cu", "Au", "Cu", "Au"], "cartesian_positions_angstrom": [[2.735, 1.412, -15.893], [6.666, 1.412, -15.893], [0.771, 3.358, -15.883], [4.702, 3.359, -15.883], [4.756, 10.669, -15.84], [0.826, 10.669, -15.84], [0.73, 6.981, -15.799], [4.66, 6.981, -15.799], [2.715, 5.15, -15.82], [6.646, 5.15, -15.82], [6.675, 8.861, -15.768], [2.744, 8.861, -15.768], [4.762, 1.447, -14.157], [0.832, 1.447, -14.156], [4.705, 8.853, -14.076], [0.775, 8.853, -14.076], [6.65, 3.192, -14.073], [2.719, 3.192, -14.074], [0.674, 5.169, -14.043], [4.605, 5.169, -14.043], [6.746, 10.847, -13.96], [2.815, 10.846, -13.96], [2.63, 6.962, -13.92], [6.56, 6.962, -13.92], [0.093, 4.308, -11.847], [4.023, 4.308, -11.847], [3.844, 9.749, -11.851], [7.775, 9.749, -11.851], [1.941, 8.223, -11.812], [5.872, 8.223, -11.812], [5.944, 2.839, -11.642], [2.014, 2.839, -11.642], [5.958, 1.379, -9.813], [2.028, 1.379, -9.813], [1.89, 6.97, -9.796], [5.82, 6.97, -9.796], [3.995, 11.175, -9.875], [0.064, 11.175, -9.875], [3.854, 5.654, -9.808], [7.785, 5.654, -9.808], [5.891, 8.314, -7.85], [1.961, 8.314, -7.85], [1.97, 2.733, -7.852], [5.9, 2.733, -7.852], [0.003, 9.748, -7.884], [3.933, 9.748, -7.884], [3.927, 4.168, -7.873], [7.857, 4.168, -7.873], [7.856, 0.048, -5.905], [5.9, 6.953, -5.894], [7.865, 5.609, -5.903], [5.89, 1.388, -5.89], [3.925, 0.048, -5.905], [1.97, 6.953, -5.894], [3.934, 5.609, -5.903], [1.959, 1.388, -5.89], [7.861, 9.732, -3.931], [5.896, 8.293, -3.931], [7.861, 4.171, -3.931], [5.896, 2.732, -3.931], [3.93, 9.732, -3.931], [1.965, 8.293, -3.931], [3.93, 4.171, -3.931], [1.965, 2.732, -3.931], [7.861, 0.049, -1.965], [5.896, 6.951, -1.965], [7.861, 5.61, -1.965], [5.896, 1.39, -1.965], [3.93, 0.049, -1.965], [1.965, 6.951, -1.965], [3.93, 5.61, -1.965], [1.965, 1.39, -1.965], [7.861, 9.732, 0.0], [5.896, 8.293, 0.0], [7.861, 4.171, 0.0], [5.896, 2.732, 0.0], [3.93, 9.732, 0.0], [1.965, 8.293, 0.0], [3.93, 4.171, 0.0], [1.965, 2.732, 0.0], [7.861, 0.049, 1.965], [5.896, 6.951, 1.965], [7.861, 5.61, 1.965], [5.896, 1.39, 1.965], [3.93, 0.049, 1.965], [1.965, 6.951, 1.965], [3.93, 5.61, 1.965], [1.965, 1.39, 1.965], [7.861, 9.732, 3.931], [5.896, 8.293, 3.931], [7.861, 4.171, 3.931], [5.896, 2.732, 3.931], [3.93, 9.732, 3.931], [1.965, 8.293, 3.931], [3.93, 4.171, 3.931], [1.965, 2.732, 3.931], [7.862, 0.046, 5.906], [5.886, 6.947, 5.891], [7.852, 5.606, 5.907], [5.896, 1.39, 5.895], [3.931, 0.046, 5.906], [1.956, 6.947, 5.891], [3.922, 5.606, 5.907], [1.966, 1.39, 5.895], [3.922, 9.726, 7.877], [7.853, 9.726, 7.877], [3.925, 4.181, 7.887], [-0.005, 4.181, 7.887], [5.895, 8.29, 7.854], [1.965, 8.29, 7.854], [5.883, 2.747, 7.854], [1.953, 2.747, 7.854], [3.848, 11.209, 9.815], [7.778, 11.209, 9.815], [3.986, 5.606, 9.88], [0.055, 5.606, 9.88], [1.885, 1.404, 9.803], [5.815, 1.404, 9.803], [2.017, 6.935, 9.815], [5.948, 6.935, 9.815], [5.924, 8.398, 11.641], [1.994, 8.397, 11.641], [1.944, 2.654, 11.825], [5.874, 2.654, 11.825], [7.78, 4.182, 11.862], [3.998, 9.856, 11.861], [3.85, 4.182, 11.862], [0.068, 9.856, 11.861], [2.596, 1.371, 13.928], [6.526, 1.371, 13.928], [2.783, 5.247, 13.976], [6.713, 5.247, 13.976], [4.576, 10.685, 14.063], [0.646, 10.685, 14.064], [6.626, 8.695, 14.087], [2.696, 8.695, 14.087], [0.736, 3.242, 14.098], [4.666, 3.241, 14.098], [0.798, 6.971, 14.17], [4.728, 6.971, 14.171], [2.712, 3.26, 15.784], [6.643, 3.26, 15.784], [2.67, 10.671, 15.828], [6.6, 10.671, 15.828], [0.696, 1.374, 15.819], [4.626, 1.374, 15.819], [0.789, 5.068, 15.858], [4.72, 5.068, 15.858], [0.735, 8.88, 15.899], [4.665, 8.88, 15.899], [6.629, 6.932, 15.921], [2.698, 6.932, 15.921], [4.666, 6.956, 17.687], [2.726, 5.072, 17.682], [4.674, 3.23, 17.634], [2.694, 1.41, 17.657], [4.662, 10.693, 17.68], [2.707, 8.828, 17.702], [0.736, 6.956, 17.688], [6.656, 5.072, 17.683], [0.744, 3.23, 17.634], [6.625, 1.41, 17.657], [0.732, 10.693, 17.68], [6.638, 8.828, 17.702], [2.708, 6.946, 19.484], [4.681, 5.088, 19.487], [2.709, 3.236, 19.502], [4.669, 1.405, 19.5], [2.7, 10.696, 19.497], [4.678, 8.829, 19.498], [6.638, 6.946, 19.484], [0.751, 5.088, 19.487], [6.639, 3.236, 19.502], [0.739, 1.405, 19.5], [6.63, 10.696, 19.497], [0.748, 8.829, 19.498], [4.674, 6.958, 21.287], [2.711, 5.108, 21.307], [4.672, 3.257, 21.318], [2.709, 1.404, 21.334], [4.67, 10.669, 21.335], [2.716, 8.812, 21.294], [0.744, 6.958, 21.287], [6.641, 5.108, 21.307], [0.742, 3.257, 21.318], [6.64, 1.405, 21.334], [0.74, 10.669, 21.335], [6.647, 8.812, 21.294], [2.708, 6.959, 23.121], [4.67, 5.125, 23.125], [2.701, 3.282, 23.137], [4.674, 1.415, 23.137], [2.708, 10.647, 23.129], [4.683, 8.788, 23.127], [6.638, 6.959, 23.121], [0.74, 5.125, 23.125], [6.632, 3.282, 23.137], [0.744, 1.415, 23.137], [6.638, 10.647, 23.129], [0.752, 8.788, 23.127], [4.67, 6.946, 24.986], [2.694, 5.132, 24.959], [4.664, 3.288, 24.94], [2.708, 1.41, 24.922], [4.665, 10.664, 24.935], [2.724, 8.79, 24.94], [0.74, 6.946, 24.986], [6.624, 5.132, 24.959], [0.733, 3.288, 24.941], [6.638, 1.41, 24.922], [0.735, 10.664, 24.935], [6.654, 8.79, 24.94]]}}, {"contact_face": "(100)", "contact_strains_percent": [5.3, -0.8], "area_angstrom2": 87.4, "formula": "As28Au30Cu78Ga52P24", "electron_barrier_eV": 1.18, "hole_barrier_eV": 0.63, "interface_energy_J_per_m2": 0.98, "k_mesh": [6, 2, 1], "largest_force_eV_per_angstrom": 0.035, "relaxation_settled": true, "thickest_mixed_layer_angstrom": 0.0, "contact_atoms": 108, "contact_atoms_over_3.6_angstrom_from_the_semiconductors": 84, "structure_from_the_learned_potential": {"lattice_angstrom": [[0.0, 5.561, 0.0], [-15.722, 0.0, 0.0], [6.969, 0.218, 42.631]], "species": ["Cu", "Cu", "Cu", "Cu", "Cu", "Cu", "Cu", "Cu", "Cu", "Cu", "Cu", "Cu", "Cu", "Cu", "Cu", "Cu", "Cu", "Au", "Cu", "Au", "Au", "Au", "Au", "Au", "As", "As", "As", "Ga", "Ga", "Ga", "As", "Ga", "P", "P", "P", "P", "Ga", "Ga", "Ga", "Ga", "Ga", "Ga", "Ga", "Ga", "As", "As", "As", "As", "Ga", "P", "Ga", "P", "Ga", "P", "Ga", "P", "As", "Ga", "As", "Ga", "As", "Ga", "As", "Ga", "Ga", "P", "Ga", "P", "Ga", "P", "Ga", "P", "As", "Ga", "As", "Ga", "As", "Ga", "As", "Ga", "Ga", "P", "Ga", "P", "Ga", "P", "Ga", "P", "As", "Ga", "As", "Ga", "As", "Ga", "As", "Ga", "Ga", "P", "Ga", "P", "Ga", "P", "Ga", "P", "As", "As", "As", "As", "Ga", "Ga", "Ga", "Ga", "Ga", "Ga", "Ga", "Ga", "P", "P", "P", "P", "Ga", "Ga", "As", "Ga", "Ga", "As", "As", "As", "Au", "Au", "Au", "Au", "Au", "Cu", "Cu", "Cu", "Au", "Cu", "Cu", "Cu", "Cu", "Cu", "Cu", "Cu", "Cu", "Cu", "Cu", "Cu", "Cu", "Cu", "Cu", "Cu", "Cu", "Au", "Cu", "Au", "Cu", "Au", "Cu", "Au", "Cu", "Au", "Cu", "Au", "Cu", "Cu", "Cu", "Cu", "Cu", "Cu", "Cu", "Cu", "Cu", "Cu", "Cu", "Cu", "Cu", "Au", "Cu", "Au", "Cu", "Au", "Cu", "Au", "Cu", "Au", "Cu", "Au", "Cu", "Cu", "Cu", "Cu", "Cu", "Cu", "Cu", "Cu", "Cu", "Cu", "Cu", "Cu", "Cu", "Au", "Cu", "Au", "Cu", "Au", "Cu", "Au", "Cu", "Au", "Cu", "Au"], "cartesian_positions_angstrom": [[-1.181, 0.619, -15.926], [-3.788, 0.648, -15.913], [-14.281, 0.608, -15.916], [-11.672, 0.55, -15.866], [-9.024, 0.558, -15.853], [-6.424, 0.634, -15.866], [-3.784, 3.429, -15.866], [-1.194, 3.475, -15.868], [-11.656, 3.408, -15.827], [-14.262, 3.468, -15.855], [-6.429, 3.463, -15.832], [-9.025, 3.445, -15.793], [-5.05, 2.061, -14.16], [-15.607, 2.101, -14.183], [-7.794, 4.888, -14.13], [-12.907, 4.796, -14.108], [-10.382, 4.759, -14.086], [-2.445, 1.93, -14.051], [-2.507, 4.789, -14.082], [-10.308, 1.893, -14.013], [-13.078, 1.916, -14.011], [-5.109, 4.929, -14.046], [-15.596, 4.964, -14.054], [-7.567, 1.987, -13.897], [-11.769, 4.324, -11.944], [-3.897, 4.198, -11.878], [-7.866, 4.272, -11.856], [-5.94, 2.74, -11.812], [-13.679, 2.757, -11.697], [-1.952, 2.693, -11.7], [-15.699, 4.104, -11.742], [-9.813, 2.833, -11.681], [-5.89, 1.404, -9.844], [-9.822, 1.41, -9.805], [-13.729, 1.379, -9.794], [-1.976, 1.343, -9.787], [-11.768, 5.628, -9.857], [-3.96, 5.599, -9.853], [-7.85, 5.646, -9.839], [-15.704, 5.614, -9.82], [-5.895, 2.735, -7.867], [-1.964, 2.733, -7.849], [-13.742, 2.739, -7.842], [-9.816, 2.747, -7.842], [-11.78, 4.177, -7.887], [-7.853, 4.183, -7.877], [-3.932, 4.165, -7.878], [-15.713, 4.165, -7.858], [-11.786, 0.04, -5.906], [-13.751, 1.385, -5.888], [-7.855, 0.044, -5.9], [-9.822, 1.388, -5.89], [-3.933, 0.04, -5.905], [-5.894, 1.39, -5.899], [0.001, 0.045, -5.895], [-1.966, 1.385, -5.89], [-11.791, 4.171, -3.931], [-13.756, 2.732, -3.931], [-7.861, 4.171, -3.931], [-9.826, 2.732, -3.931], [-3.93, 4.171, -3.931], [-5.896, 2.732, -3.931], [0.0, 4.171, -3.931], [-1.965, 2.732, -3.931], [-11.791, 0.049, -1.965], [-13.756, 1.39, -1.965], [-7.861, 0.049, -1.965], [-9.826, 1.39, -1.965], [-3.93, 0.049, -1.965], [-5.896, 1.39, -1.965], [0.0, 0.049, -1.965], [-1.965, 1.39, -1.965], [-11.791, 4.171, 0.0], [-13.756, 2.732, 0.0], [-7.861, 4.171, 0.0], [-9.826, 2.732, 0.0], [-3.93, 4.171, 0.0], [-5.896, 2.732, 0.0], [0.0, 4.171, 0.0], [-1.965, 2.732, 0.0], [-11.791, 0.049, 1.965], [-13.756, 1.39, 1.965], [-7.861, 0.049, 1.965], [-9.826, 1.39, 1.965], [-3.93, 0.049, 1.965], [-5.896, 1.39, 1.965], [0.0, 0.049, 1.965], [-1.965, 1.39, 1.965], [-11.791, 4.171, 3.931], [-13.756, 2.732, 3.931], [-7.861, 4.171, 3.931], [-9.826, 2.732, 3.931], [-3.93, 4.171, 3.931], [-5.896, 2.732, 3.931], [0.0, 4.171, 3.931], [-1.965, 2.732, 3.931], [-11.798, 0.04, 5.902], [-13.76, 1.388, 5.897], [-7.868, 0.039, 5.9], [-9.834, 1.385, 5.892], [-3.932, 0.041, 5.897], [-5.901, 1.38, 5.886], [0.0, 0.039, 5.903], [-1.966, 1.384, 5.89], [-3.936, 4.156, 7.86], [-7.868, 4.157, 7.867], [-11.806, 4.174, 7.879], [-15.717, 4.173, 7.881], [-1.961, 2.739, 7.846], [-9.84, 2.738, 7.851], [-5.903, 2.719, 7.846], [-13.761, 2.731, 7.863], [-3.912, 5.602, 9.818], [-7.904, 5.597, 9.831], [-11.812, 5.631, 9.837], [-15.714, 5.626, 9.844], [-1.958, 1.377, 9.797], [-5.909, 1.34, 9.8], [-9.849, 1.381, 9.807], [-13.766, 1.415, 9.855], [-5.9, 2.76, 11.663], [-1.941, 2.709, 11.734], [-3.914, 4.154, 11.797], [-9.879, 2.713, 11.75], [-13.76, 2.824, 11.772], [-7.891, 4.16, 11.826], [-11.788, 4.287, 11.882], [-0.025, 4.285, 11.895], [-11.211, 2.164, 13.957], [-3.406, 5.157, 14.028], [-8.586, 5.158, 14.025], [-13.858, 5.052, 13.993], [-0.781, 2.146, 13.98], [-11.24, 5.062, 14.093], [-0.752, 5.039, 14.092], [-3.368, 2.295, 14.112], [-5.989, 2.131, 14.083], [-8.623, 2.289, 14.122], [-5.999, 5.002, 14.198], [-13.853, 2.179, 14.186], [-9.94, 3.677, 15.828], [-2.054, 3.67, 15.833], [-9.928, 0.844, 15.85], [-12.538, 3.621, 15.822], [-2.067, 0.836, 15.86], [-15.174, 3.612, 15.828], [-4.674, 3.638, 15.872], [-7.317, 3.631, 15.873], [-12.532, 0.825, 15.855], [-15.179, 0.824, 15.864], [-4.662, 0.861, 15.929], [-7.328, 0.87, 15.93], [-11.242, 5.018, 17.675], [-11.237, 2.249, 17.658], [-8.626, 2.258, 17.688], [-8.627, 5.016, 17.7], [-0.749, 5.012, 17.679], [-0.755, 2.244, 17.663], [-13.856, 2.232, 17.655], [-13.856, 5.001, 17.675], [-5.995, 5.024, 17.696], [-5.991, 2.26, 17.702], [-3.365, 2.253, 17.692], [-3.361, 5.011, 17.706], [-12.552, 3.625, 19.494], [-9.939, 3.632, 19.503], [-9.936, 0.859, 19.49], [-7.308, 0.857, 19.497], [-2.053, 3.623, 19.512], [-15.168, 3.622, 19.498], [-15.168, 0.85, 19.483], [-12.553, 0.854, 19.48], [-7.307, 3.637, 19.512], [-4.68, 3.636, 19.516], [-4.679, 0.851, 19.502], [-2.057, 0.855, 19.498], [-11.242, 5.03, 21.308], [-11.244, 2.239, 21.306], [-8.616, 2.242, 21.309], [-8.617, 5.033, 21.313], [-0.754, 5.021, 21.321], [-0.753, 2.23, 21.323], [-13.862, 2.24, 21.31], [-13.862, 5.03, 21.309], [-5.992, 5.025, 21.321], [-5.989, 2.235, 21.318], [-3.371, 2.234, 21.322], [-3.367, 5.025, 21.326], [-12.557, 3.635, 23.116], [-9.932, 3.632, 23.107], [-9.929, 0.866, 23.125], [-7.299, 0.86, 23.134], [-2.063, 3.618, 23.137], [-15.176, 3.63, 23.131], [-15.175, 0.857, 23.146], [-12.557, 0.864, 23.13], [-7.297, 3.624, 23.119], [-4.679, 3.62, 23.132], [-4.678, 0.846, 23.149], [-2.064, 0.85, 23.157], [-11.243, 5.03, 24.913], [-11.234, 2.267, 24.936], [-8.613, 2.261, 24.945], [-8.614, 5.012, 24.907], [-0.76, 5.015, 24.958], [-0.762, 2.255, 24.986], [-13.866, 2.26, 24.957], [-13.863, 5.022, 24.935], [-5.988, 5.005, 24.936], [-5.989, 2.245, 24.965], [-3.373, 2.225, 24.977], [-3.372, 4.988, 24.957]]}, "structure_relaxed_in_r2scan": {"lattice_angstrom": [[0.0, 5.561, 0.0], [-15.722, 0.0, 0.0], [7.026, 0.23, 42.601]], "species": ["Cu", "Cu", "Cu", "Cu", "Cu", "Cu", "Cu", "Cu", "Cu", "Cu", "Cu", "Cu", "Cu", "Cu", "Cu", "Cu", "Cu", "Au", "Cu", "Au", "Au", "Au", "Au", "Au", "As", "As", "As", "Ga", "Ga", "Ga", "As", "Ga", "P", "P", "P", "P", "Ga", "Ga", "Ga", "Ga", "Ga", "Ga", "Ga", "Ga", "As", "As", "As", "As", "Ga", "P", "Ga", "P", "Ga", "P", "Ga", "P", "As", "Ga", "As", "Ga", "As", "Ga", "As", "Ga", "Ga", "P", "Ga", "P", "Ga", "P", "Ga", "P", "As", "Ga", "As", "Ga", "As", "Ga", "As", "Ga", "Ga", "P", "Ga", "P", "Ga", "P", "Ga", "P", "As", "Ga", "As", "Ga", "As", "Ga", "As", "Ga", "Ga", "P", "Ga", "P", "Ga", "P", "Ga", "P", "As", "As", "As", "As", "Ga", "Ga", "Ga", "Ga", "Ga", "Ga", "Ga", "Ga", "P", "P", "P", "P", "Ga", "Ga", "As", "Ga", "Ga", "As", "As", "As", "Au", "Au", "Au", "Au", "Au", "Cu", "Cu", "Cu", "Au", "Cu", "Cu", "Cu", "Cu", "Cu", "Cu", "Cu", "Cu", "Cu", "Cu", "Cu", "Cu", "Cu", "Cu", "Cu", "Cu", "Au", "Cu", "Au", "Cu", "Au", "Cu", "Au", "Cu", "Au", "Cu", "Au", "Cu", "Cu", "Cu", "Cu", "Cu", "Cu", "Cu", "Cu", "Cu", "Cu", "Cu", "Cu", "Cu", "Au", "Cu", "Au", "Cu", "Au", "Cu", "Au", "Cu", "Au", "Cu", "Au", "Cu", "Cu", "Cu", "Cu", "Cu", "Cu", "Cu", "Cu", "Cu", "Cu", "Cu", "Cu", "Cu", "Au", "Cu", "Au", "Cu", "Au", "Cu", "Au", "Cu", "Au", "Cu", "Au"], "cartesian_positions_angstrom": [[-1.204, 0.605, -15.911], [-3.814, 0.614, -15.893], [-14.306, 0.584, -15.908], [-11.711, 0.507, -15.845], [-9.046, 0.529, -15.824], [-6.45, 0.613, -15.837], [-3.809, 3.424, -15.826], [-1.214, 3.473, -15.833], [-11.695, 3.411, -15.792], [-14.292, 3.476, -15.822], [-6.457, 3.462, -15.798], [-9.041, 3.452, -15.761], [-5.075, 2.029, -14.155], [-15.636, 2.117, -14.115], [-7.805, 4.892, -14.066], [-12.952, 4.764, -14.038], [-10.397, 4.754, -14.045], [-2.473, 1.893, -14.054], [-2.509, 4.759, -14.021], [-10.338, 1.881, -14.015], [-13.099, 1.884, -14.028], [-5.126, 4.91, -14.008], [-15.616, 5.006, -14.022], [-7.609, 1.971, -13.889], [-11.734, 4.326, -11.91], [-3.885, 4.199, -11.845], [-7.83, 4.235, -11.808], [-5.902, 2.709, -11.833], [-13.645, 2.754, -11.73], [-1.915, 2.693, -11.751], [-15.662, 4.108, -11.718], [-9.793, 2.817, -11.694], [-5.872, 1.404, -9.84], [-9.802, 1.408, -9.798], [-13.71, 1.387, -9.802], [-1.955, 1.364, -9.804], [-11.748, 5.637, -9.85], [-3.932, 5.621, -9.855], [-7.833, 5.65, -9.828], [-15.688, 5.634, -9.824], [-5.88, 2.744, -7.871], [-1.952, 2.737, -7.86], [-13.734, 2.742, -7.851], [-9.806, 2.752, -7.843], [-11.771, 4.178, -7.885], [-7.842, 4.184, -7.873], [-3.916, 4.172, -7.885], [-15.703, 4.17, -7.866], [-11.782, 0.046, -5.908], [-13.748, 1.39, -5.892], [-7.849, 0.049, -5.9], [-9.817, 1.39, -5.891], [-3.925, 0.044, -5.908], [-5.887, 1.394, -5.901], [0.006, 0.048, -5.899], [-1.96, 1.39, -5.895], [-11.791, 4.171, -3.931], [-13.756, 2.732, -3.931], [-7.861, 4.171, -3.931], [-9.826, 2.732, -3.931], [-3.93, 4.171, -3.931], [-5.896, 2.732, -3.931], [0.0, 4.171, -3.931], [-1.965, 2.732, -3.931], [-11.791, 0.049, -1.965], [-13.756, 1.39, -1.965], [-7.861, 0.049, -1.965], [-9.826, 1.39, -1.965], [-3.93, 0.049, -1.965], [-5.896, 1.39, -1.965], [0.0, 0.049, -1.965], [-1.965, 1.39, -1.965], [-11.791, 4.171, 0.0], [-13.756, 2.732, 0.0], [-7.861, 4.171, 0.0], [-9.826, 2.732, 0.0], [-3.93, 4.171, 0.0], [-5.896, 2.732, 0.0], [0.0, 4.171, 0.0], [-1.965, 2.732, 0.0], [-11.791, 0.049, 1.965], [-13.756, 1.39, 1.965], [-7.861, 0.049, 1.965], [-9.826, 1.39, 1.965], [-3.93, 0.049, 1.965], [-5.896, 1.39, 1.965], [0.0, 0.049, 1.965], [-1.965, 1.39, 1.965], [-11.791, 4.171, 3.931], [-13.756, 2.732, 3.931], [-7.861, 4.171, 3.931], [-9.826, 2.732, 3.931], [-3.93, 4.171, 3.931], [-5.896, 2.732, 3.931], [0.0, 4.171, 3.931], [-1.965, 2.732, 3.931], [-11.8, 0.049, 5.901], [-13.763, 1.394, 5.901], [-7.868, 0.047, 5.9], [-9.834, 1.393, 5.898], [-3.937, 0.047, 5.901], [-5.902, 1.391, 5.895], [-0.005, 0.048, 5.903], [-1.971, 1.393, 5.898], [-3.947, 4.174, 7.873], [-7.872, 4.174, 7.871], [-11.81, 4.181, 7.876], [-15.73, 4.182, 7.88], [-1.974, 2.751, 7.858], [-9.843, 2.751, 7.858], [-5.91, 2.732, 7.865], [-13.77, 2.745, 7.867], [-3.928, 5.641, 9.827], [-7.912, 5.636, 9.826], [-11.821, 5.646, 9.828], [-15.729, 5.645, 9.834], [-1.968, 1.399, 9.812], [-5.921, 1.38, 9.829], [-9.865, 1.403, 9.814], [-13.777, 1.419, 9.845], [-5.935, 2.794, 11.725], [-1.96, 2.719, 11.773], [-3.922, 4.171, 11.778], [-9.894, 2.716, 11.782], [-13.78, 2.799, 11.788], [-7.936, 4.19, 11.788], [-11.822, 4.275, 11.848], [-0.024, 4.28, 11.86], [-11.22, 2.15, 13.965], [-3.422, 5.182, 14.01], [-8.58, 5.177, 14.008], [-13.867, 5.044, 13.98], [-0.77, 2.133, 13.986], [-11.24, 5.054, 14.044], [-0.768, 5.033, 14.041], [-3.374, 2.291, 14.078], [-5.994, 2.101, 14.115], [-8.618, 2.282, 14.087], [-6.004, 4.976, 14.188], [-13.856, 2.159, 14.18], [-9.939, 3.684, 15.81], [-2.055, 3.674, 15.811], [-9.93, 0.837, 15.84], [-12.534, 3.627, 15.8], [-2.069, 0.831, 15.845], [-15.177, 3.614, 15.806], [-4.667, 3.632, 15.853], [-7.33, 3.625, 15.857], [-12.533, 0.807, 15.845], [-15.177, 0.806, 15.853], [-4.666, 0.85, 15.937], [-7.329, 0.857, 15.936], [-11.238, 5.017, 17.663], [-11.245, 2.252, 17.641], [-8.624, 2.254, 17.663], [-8.629, 5.01, 17.694], [-0.749, 5.011, 17.668], [-0.748, 2.243, 17.643], [-13.856, 2.228, 17.642], [-13.858, 4.99, 17.656], [-5.994, 5.012, 17.664], [-5.992, 2.262, 17.705], [-3.368, 2.251, 17.663], [-3.353, 5.004, 17.694], [-12.546, 3.633, 19.481], [-9.936, 3.622, 19.492], [-9.936, 0.866, 19.475], [-7.303, 0.848, 19.489], [-2.045, 3.609, 19.498], [-15.167, 3.618, 19.484], [-15.16, 0.844, 19.47], [-12.553, 0.841, 19.467], [-7.308, 3.642, 19.503], [-4.67, 3.645, 19.505], [-4.676, 0.836, 19.492], [-2.054, 0.865, 19.48], [-11.234, 5.027, 21.305], [-11.248, 2.235, 21.296], [-8.608, 2.241, 21.299], [-8.621, 5.035, 21.311], [-0.748, 5.019, 21.318], [-0.742, 2.221, 21.313], [-13.856, 2.24, 21.302], [-13.863, 5.024, 21.306], [-5.989, 5.023, 21.316], [-5.978, 2.236, 21.304], [-3.364, 2.233, 21.315], [-3.345, 5.023, 21.316], [-12.546, 3.636, 23.116], [-9.919, 3.613, 23.1], [-9.917, 0.883, 23.125], [-7.286, 0.869, 23.13], [-2.049, 3.599, 23.133], [-15.169, 3.622, 23.134], [-15.159, 0.863, 23.153], [-12.549, 0.857, 23.129], [-7.291, 3.616, 23.112], [-4.665, 3.627, 23.126], [-4.665, 0.837, 23.142], [-2.051, 0.858, 23.159], [-11.223, 5.027, 24.918], [-11.224, 2.27, 24.934], [-8.591, 2.267, 24.974], [-8.604, 5.01, 24.889], [-0.74, 5.016, 24.948], [-0.745, 2.256, 24.997], [-13.843, 2.259, 24.966], [-13.847, 5.013, 24.936], [-5.977, 5.001, 24.931], [-5.961, 2.249, 24.955], [-3.359, 2.216, 24.994], [-3.348, 4.976, 24.95]]}}, {"contact_face": "(110)", "contact_strains_percent": [5.3, 5.2], "area_angstrom2": 43.7, "formula": "As14Au10Cu26Ga28P14", "electron_barrier_eV": 1.2, "hole_barrier_eV": 0.61, "interface_energy_J_per_m2": 0.88, "k_mesh": [4, 4, 1], "largest_force_eV_per_angstrom": 0.047, "relaxation_settled": true, "thickest_mixed_layer_angstrom": 0.0, "contact_atoms": 36, "contact_atoms_over_3.6_angstrom_from_the_semiconductors": 22, "structure_from_the_learned_potential": {"lattice_angstrom": [[3.93, 5.561, 0.0], [-3.93, 5.561, 0.0], [-2.081, -1.589, 39.077]], "species": ["Cu", "Cu", "Au", "Au", "Cu", "Cu", "Cu", "Cu", "Au", "Au", "P", "P", "Ga", "Ga", "Ga", "As", "Ga", "As", "P", "P", "Ga", "Ga", "Ga", "Ga", "As", "As", "Ga", "P", "Ga", "P", "As", "Ga", "As", "Ga", "Ga", "P", "Ga", "P", "As", "Ga", "As", "Ga", "Ga", "P", "Ga", "P", "As", "Ga", "As", "Ga", "Ga", "P", "Ga", "P", "As", "As", "Ga", "Ga", "Ga", "Ga", "P", "P", "As", "As", "Ga", "Ga", "Cu", "Cu", "Cu", "Cu", "Au", "Au", "Cu", "Cu", "Cu", "Cu", "Cu", "Cu", "Au", "Au", "Cu", "Cu", "Cu", "Cu", "Cu", "Cu", "Au", "Au", "Cu", "Cu", "Cu", "Cu"], "cartesian_positions_angstrom": [[-0.763, 8.947, -17.359], [-0.764, 3.386, -17.359], [-0.772, 6.163, -17.252], [3.158, 6.163, -17.252], [-2.796, 4.715, -16.101], [1.135, 4.715, -16.101], [1.237, 1.99, -16.01], [1.237, 7.552, -16.01], [-0.761, 3.428, -14.845], [-0.761, 8.989, -14.845], [-1.939, 7.005, -13.804], [1.992, 7.005, -13.804], [0.007, 5.644, -13.869], [0.007, 11.205, -13.869], [-1.969, 8.312, -11.773], [0.014, 4.197, -11.836], [1.962, 8.312, -11.773], [0.014, 9.759, -11.836], [-1.956, 6.956, -9.82], [1.975, 6.956, -9.82], [0.01, 5.619, -9.837], [0.01, 11.18, -9.837], [1.972, 8.299, -7.858], [-1.959, 8.298, -7.858], [0.006, 4.173, -7.869], [0.006, 9.734, -7.869], [0.003, 0.045, -5.899], [-1.962, 6.95, -5.893], [0.003, 5.606, -5.899], [1.968, 6.95, -5.893], [0.0, 9.732, -3.931], [-1.965, 8.293, -3.931], [0.0, 4.171, -3.931], [1.965, 8.293, -3.931], [0.0, 0.049, -1.965], [-1.965, 6.951, -1.965], [0.0, 5.61, -1.965], [1.965, 6.951, -1.965], [0.0, 9.732, 0.0], [-1.965, 8.293, 0.0], [0.0, 4.171, 0.0], [1.965, 8.293, 0.0], [0.0, 0.049, 1.965], [-1.965, 6.951, 1.965], [0.0, 5.61, 1.965], [1.965, 6.951, 1.965], [0.0, 9.732, 3.931], [-1.965, 8.293, 3.931], [0.0, 4.171, 3.931], [1.965, 8.293, 3.931], [-0.004, 0.042, 5.902], [-1.969, 6.948, 5.891], [-0.004, 5.604, 5.902], [1.962, 6.948, 5.891], [-0.007, 4.171, 7.873], [-0.006, 9.732, 7.874], [-1.972, 8.301, 7.849], [1.958, 8.3, 7.85], [0.006, 5.611, 9.846], [0.006, 11.172, 9.846], [-1.966, 6.949, 9.814], [1.964, 6.949, 9.814], [0.011, 4.177, 11.856], [0.012, 9.738, 11.856], [-1.907, 8.208, 11.829], [2.023, 8.208, 11.829], [-0.957, 6.004, 13.062], [2.974, 6.004, 13.063], [-3.004, 4.665, 14.078], [0.925, 4.665, 14.077], [1.12, 7.423, 14.094], [1.12, 1.862, 14.094], [-0.871, 3.213, 15.382], [-0.871, 8.772, 15.383], [-0.877, 6.087, 15.518], [3.054, 6.089, 15.519], [1.053, 7.407, 16.649], [1.054, 1.846, 16.649], [1.106, 4.606, 16.639], [-2.826, 4.606, 16.639], [-0.878, 8.774, 17.935], [3.053, 5.945, 18.016], [-0.878, 3.213, 17.934], [-0.877, 5.945, 18.016], [1.086, 4.591, 19.232], [-2.844, 4.591, 19.232], [1.09, 1.811, 19.195], [1.09, 7.372, 19.195], [-0.886, 5.977, 20.556], [-0.869, 8.785, 20.475], [3.045, 5.978, 20.557], [-0.869, 3.224, 20.474]]}, "structure_relaxed_in_r2scan": {"lattice_angstrom": [[3.93, 5.561, 0.0], [-3.93, 5.561, 0.0], [-2.003, -1.505, 39.056]], "species": ["Cu", "Cu", "Au", "Au", "Cu", "Cu", "Cu", "Cu", "Au", "Au", "P", "P", "Ga", "Ga", "Ga", "As", "Ga", "As", "P", "P", "Ga", "Ga", "Ga", "Ga", "As", "As", "Ga", "P", "Ga", "P", "As", "Ga", "As", "Ga", "Ga", "P", "Ga", "P", "As", "Ga", "As", "Ga", "Ga", "P", "Ga", "P", "As", "Ga", "As", "Ga", "Ga", "P", "Ga", "P", "As", "As", "Ga", "Ga", "Ga", "Ga", "P", "P", "As", "As", "Ga", "Ga", "Cu", "Cu", "Cu", "Cu", "Au", "Au", "Cu", "Cu", "Cu", "Cu", "Cu", "Cu", "Au", "Au", "Cu", "Cu", "Cu", "Cu", "Cu", "Cu", "Au", "Au", "Cu", "Cu", "Cu", "Cu"], "cartesian_positions_angstrom": [[-0.792, 8.902, -17.378], [-0.792, 3.341, -17.378], [-0.833, 6.117, -17.269], [3.097, 6.117, -17.269], [-2.842, 4.694, -16.139], [1.089, 4.694, -16.139], [1.207, 1.964, -15.996], [1.207, 7.525, -15.996], [-0.812, 3.448, -14.867], [-0.812, 9.009, -14.867], [-1.883, 7.034, -13.787], [2.047, 7.034, -13.787], [0.04, 5.632, -13.9], [0.04, 11.193, -13.9], [-1.943, 8.323, -11.759], [0.039, 4.212, -11.8], [1.988, 8.323, -11.759], [0.039, 9.773, -11.8], [-1.938, 6.969, -9.809], [1.992, 6.969, -9.809], [0.029, 5.632, -9.824], [0.029, 11.193, -9.824], [1.979, 8.301, -7.849], [-1.952, 8.301, -7.849], [0.014, 4.183, -7.864], [0.014, 9.744, -7.864], [0.007, 0.048, -5.895], [-1.958, 6.958, -5.891], [0.007, 5.609, -5.895], [1.972, 6.958, -5.891], [0.0, 9.732, -3.931], [-1.965, 8.293, -3.931], [0.0, 4.171, -3.931], [1.965, 8.293, -3.931], [0.0, 0.049, -1.965], [-1.965, 6.951, -1.965], [0.0, 5.61, -1.965], [1.965, 6.951, -1.965], [0.0, 9.732, 0.0], [-1.965, 8.293, 0.0], [0.0, 4.171, 0.0], [1.965, 8.293, 0.0], [0.0, 0.049, 1.965], [-1.965, 6.951, 1.965], [0.0, 5.61, 1.965], [1.965, 6.951, 1.965], [0.0, 9.732, 3.931], [-1.965, 8.293, 3.931], [0.0, 4.171, 3.931], [1.965, 8.293, 3.931], [-0.01, 0.041, 5.904], [-1.975, 6.951, 5.89], [-0.01, 5.602, 5.904], [1.956, 6.951, 5.89], [-0.022, 4.169, 7.876], [-0.022, 9.73, 7.876], [-1.989, 8.293, 7.848], [1.942, 8.293, 7.848], [-0.018, 5.612, 9.845], [-0.018, 11.173, 9.845], [-1.993, 6.944, 9.791], [1.938, 6.944, 9.791], [-0.047, 4.17, 11.857], [-0.047, 9.732, 11.857], [-1.956, 8.187, 11.842], [1.974, 8.187, 11.842], [-0.947, 6.039, 13.047], [2.984, 6.039, 13.047], [-3.018, 4.645, 14.062], [0.912, 4.645, 14.062], [1.132, 7.409, 14.128], [1.132, 1.848, 14.128], [-0.858, 3.218, 15.387], [-0.858, 8.779, 15.387], [-0.858, 6.061, 15.517], [3.073, 6.062, 15.517], [1.033, 7.41, 16.653], [1.033, 1.849, 16.654], [1.126, 4.602, 16.623], [-2.804, 4.602, 16.624], [-0.867, 8.791, 17.94], [3.088, 5.928, 18.017], [-0.867, 3.23, 17.94], [-0.842, 5.928, 18.016], [1.108, 4.591, 19.204], [-2.822, 4.591, 19.204], [1.129, 1.813, 19.165], [1.129, 7.375, 19.165], [-0.871, 6.019, 20.552], [-0.822, 8.773, 20.434], [3.059, 6.019, 20.552], [-0.822, 3.212, 20.434]]}}], "run_times": ["structure search with the learned potential PET-MAD, 5 runs (92 to 212 atoms): 570 to 1,461 s each on 16 vCPUs (AMD EPYC).", "r²SCAN relaxation in our DFT code, 2 runs (212 atoms): 270 to 306 s each on 60 vCPUs (AMD EPYC).", "r²SCAN single point in our DFT code (212 atoms): 687 s on 60 vCPUs (AMD EPYC).", "r²SCAN single point in our DFT code (212 atoms): 355 s on 60 vCPUs (Intel Xeon).", "r²SCAN relaxation in our DFT code (92 atoms): 62 s on 16 vCPUs (AMD EPYC).", "r²SCAN single point in our DFT code (92 atoms): 121 s on 16 vCPUs (AMD EPYC)."]}